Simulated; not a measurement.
{"material": "amorphous Ti₆₀Pb₄₀ oxide", "nominal_atomic_percent": {"O": 61.54, "Pb": 15.38, "Ti": 23.08}, "how_its_cells_were_made": "The learned potential PET-MAD-S 1.6 cooled 6 melts of about 100 atoms (starting temperature 3100 to 3700 K) at 69 to 81 K/ps, with its pressure corrected to DFT's, to 45% of their starting temperature, and then to 300 K in a few ps. VASP, in r²SCAN+rVV10 without spin, then relaxed each glass's atoms and volume at 0 K. Springs kept the hot anions from pairing. So fast a quench leaves more disorder than a real glass has, and the composition may really crystallise or unmix.", "cell": "Number 5 of 6. One cell's values scatter about the glass's.", "atoms_in_the_cell": {"O": 62, "Pb": 16, "Ti": 23}, "structure": {"method": "A learned potential's quench, last relaxed in r²SCAN+rVV10 by our DFT code.", "cubic_cell_side_angstrom": 11.54, "positions_angstrom": {"O": [[9.12, 0.36, 4.12], [6.38, 8.96, 0.6], [5.73, 7.36, 8.89], [11.08, 10.29, 2.71], [10.73, 5.14, 3.73], [2.49, 1.18, 10.79], [9.75, 7.02, 0.77], [2.59, 10.02, 0.47], [5.59, 4.64, 6.95], [6.45, 9.74, 4.23], [6.83, 1.59, 0.03], [0.57, 6.2, 10.62], [10.44, 7.57, 3.43], [1.67, 10.19, 6.16], [2.03, 3.94, 10.92], [5.29, 1.64, 2.44], [8.8, 3.9, 5.56], [3.94, 5.44, 9.72], [6.47, 7.67, 6.11], [0.58, 6.27, 5.78], [4.21, 9.22, 5.42], [9.48, 4.91, 10.29], [1.47, 5.55, 2.85], [3.56, 8.41, 2.21], [4.27, 3.79, 4.06], [6.12, 4.38, 2.01], [4.23, 0.33, 8.59], [4.12, 9.34, 9.99], [6.37, 2.27, 5.26], [7.48, 11.2, 1.91], [10.12, 9.21, 9.38], [10.76, 2.59, 3.63], [9.25, 0.52, 9.65], [6.35, 7.53, 2.99], [9.57, 9.76, 0.6], [0.63, 8.28, 1.35], [2.12, 10.79, 3.29], [2.37, 7.28, 9.13], [1.2, 4.51, 8.36], [7.94, 2.79, 3.11], [10.88, 11.25, 7.6], [3.06, 4.92, 6.32], [2.79, 1.43, 5.24], [9.77, 0.94, 1.31], [8.67, 9.19, 2.86], [9.53, 1.62, 6.22], [4.27, 7.41, 0.06], [10.6, 9.71, 5.27], [1.76, 10.59, 9.06], [0.83, 3.34, 5.58], [1.34, 8.38, 4.1], [1.63, 1.54, 7.84], [7.57, 3.11, 7.93], [11.0, 4.16, 1.05], [7.5, 10.05, 9.26], [5.07, 10.41, 2.1], [0.22, 0.44, 5.06], [4.87, 11.32, 11.33], [6.51, 4.82, 4.62], [1.59, 2.65, 2.77], [4.24, 6.64, 4.49], [8.54, 10.47, 6.78]], "Pb": [[3.71, 2.17, 7.17], [7.78, 5.71, 2.92], [10.81, 11.37, 11.21], [8.11, 8.31, 10.71], [3.14, 2.62, 0.94], [9.74, 3.31, 7.69], [6.88, 0.95, 9.41], [0.81, 2.37, 9.82], [3.89, 6.12, 2.14], [5.9, 9.37, 7.71], [4.33, 11.26, 4.25], [6.13, 5.08, 9.09], [8.88, 8.32, 5.06], [2.5, 8.06, 6.23], [0.86, 8.58, 10.32], [8.56, 2.84, 0.85]], "Ti": [[10.56, 5.57, 11.42], [1.15, 11.33, 7.53], [2.03, 9.34, 2.08], [5.95, 0.45, 1.21], [7.04, 3.61, 6.18], [9.86, 11.39, 5.88], [6.81, 9.38, 2.45], [0.68, 10.19, 4.45], [0.37, 6.58, 3.94], [5.53, 8.14, 4.72], [9.35, 11.1, 2.45], [0.2, 4.06, 2.7], [4.48, 9.31, 0.52], [4.13, 7.44, 9.8], [3.4, 11.25, 10.03], [4.66, 5.05, 5.28], [9.23, 10.51, 8.6], [1.24, 1.91, 4.49], [10.38, 8.47, 1.8], [9.2, 2.37, 4.42], [2.05, 5.37, 9.76], [1.33, 4.77, 6.52], [5.95, 3.19, 3.36]]}}, "density": {"method": "The volume that VASP's r²SCAN+rVV10 gave after the learned potential's quench.", "known_error": "It was 4% from the measured density (root mean square) in 45 oxide glasses and dense films.", "g_per_cm3": 5.84}, "thermal_conductivity": {"method": "Calculated by the harmonic theory of Allen and Feldman, in r²SCAN+rVV10 without spin, by our plane-wave PAW DFT code. That relaxed the cell's atoms again at its volume, to 0.003 eV/Å, and found its force constants by perturbation theory, at 500 eV and Γ. They were interpolated to 4×4×4 wavevectors, with the long-ranged forces of the Born charges. A mode's diffusivity sums its couplings to the others by the heat flux, and we gave that sum's delta function a Gaussian's standard deviation of 0.99 meV, which is four spacings of the lower half of the modes. The modes have Bose–Einstein statistics, and the structure is frozen at every temperature. Anharmonicity, the long free paths of sound waves, any electrons' heat and a film's interfaces are left out.", "known_error": "It usually reads low, and it failed its check on films. For about 55 bulk oxide glasses at room temperature, it gave a median 0.8 of the measured value, and 0.65 to 1.1 for eight in ten. About a quarter of those were measured as diffusivities, which we multiplied by our own heat capacities. For 19 oxide and nitride films the median was 0.8 too, but that range was 0.5 to 1.6, and it predicted the changes between one laboratory's films no better than assuming none. In–Zn and In–Ga–Zn oxides read 0.45 to 0.75, and no oxide of Hf or Zr could be checked. Other temperatures are nearly unchecked, and the cold values can be much lower still, as Si₃N₄'s was at 100 K.", "at_300_k_w_per_m_k": 0.607, "along_x_y_and_z_at_300_k_w_per_m_k": [0.583, 0.606, 0.632], "by_temperature_w_per_m_k": {"100 K": 0.295, "150 K": 0.41, "200 K": 0.497, "250 K": 0.561, "300 K": 0.607, "400 K": 0.665, "500 K": 0.698, "600 K": 0.718}}, "dielectric_response": {"method": "Perturbation theory in r²SCAN+rVV10 by our DFT code, on a shifted 2×2×2 mesh, with the ions' part from the harmonic modes at Γ. One soft mode can dominate that part in a cell.", "known_error": "These weren't themselves checked against measurements. In 356 oxide cells both constants were a median 2% above those of a method in VASP, whose static constant erred by about 25% against measured oxides. That one was 1.6 to 1.8 times too high for five of nine films with much La or Zr, and only 0.4 to 0.6 of the four highest measured constants, those of Nb₂O₅, SrTa₂O₆, LaLuO₃ and a bismuth borate.", "electronic_dielectric_constant": 4.92, "static_dielectric_constant": 23.5, "mean_born_charges_e": {"O": -2.56, "Pb": 3.14, "Ti": 4.72}}, "run_times": ["r²SCAN+rVV10 relaxation, perturbation theory with a field and Allen–Feldman sums in our DFT code (101 atoms): 745 s on 16 vCPUs (AMD EPYC)."]}